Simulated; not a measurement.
{"film": "amorphous In–Zn oxide (In:Zn = 1:5)", "defect": "a proton", "series": "Protons in whole cells of amorphous In–Ga–Zn oxides, from film to film", "method": "Plane-wave PAW DFT in our DFT code, at the one k-point (¼, ¼, ¼) and at the film's own fixed lattice. r²SCAN found the structures, with the middle of a smooth cutoff at 330 eV in the searches and then at 540 eV. HSE06, DD-PBE0 and HISS are single points at those structures, at 510 eV. DD-PBE0 has 1/ε∞ = 0.253 of exact exchange, by the film's calculated ε∞, and HISS is a double range-separated hybrid. An even number of electrons was relaxed without spin, and then tested for a lower magnetic state in r²SCAN, but not in the hybrids. \"HSE06, relaxed\" has each structure converged again in HSE06. The search alone was at the k-point (½, ½, ½). A site is named by the metals about its O in the perfect film. The proton was relaxed from three starts on every O, and from more on the lower ones, with no anneal of the film. The hydride was relaxed in holes throughout the cell, and again about the lowest. A minimum or a hop wasn't kept if its atoms that move over 0.5 Å are 20 or more, and form a chain across the cell, and so join their own images. A glass can relax for good when it's disturbed. So at low or limiting minima the defect was undone and the film relaxed, and any gain of over 0.05 eV was added back there, and at each minimum that is nearer to that film than to the first. That test can miss a gain, so a low site may still owe some of its depth to one. It can also find a gain that a form hadn't taken, which puts that form too high. At −1, H was also searched throughout the cell as a hydroxyl beside two electrons that metals trap, mostly by drawing two metals together as the O between them made way. That search was at (¼, ¼, ¼), and passed over any form whose undoing left the glass itself lower. Each such form has its own correction for images. It had no hops, so how fast it arises is unknown. Hops between those minima were then tried in rounds, the likeliest to carry the flow first, by nudged elastic bands or from guessed saddles, and each saddle was converged and relaxed down both sides. It gets the lesser of their gains, and lies no lower than either. A converged elastic band also joins its own ends, at its top, and a low one that failed to was run longer, with twice the images. A band can step over a narrow saddle or a gain, or pass through a minimum or a hop that spans the cell, and so may join its ends too low. The search paired only minima whose O lie within 3.5 Å in the perfect film, and tried at most two hops between two O. But the film can shift two O together, so a last stage also allowed pairs whose O lie further apart, and any hop that was guessed to be low. It tried those that were likely to lower the way across, in up to six rounds. The long-range barrier is the top of the lowest way that was found from a site to its own periodic image, over the cell's lowest site, without the zero-point energy. The diffusivity D is that of one defect in equilibrium on the whole periodic network, as the mean of three axes. The search aims at the lowest way in any direction, so D is often that of one channel, which repeats from cell to cell. Rates are from harmonic transition-state theory with quantum modes and no thermal expansion, times Skodje and Truhlar's tunnelling factor for a parabolic barrier. A prefactor is one saddle's rate divided by exp(−barrier/kT), so it includes the zero-point energy, which the barrier leaves out. Every method's rate has r²SCAN's prefactor, in which any other mode within 15 cm⁻¹ of zero counts as 15. The modes are the whole cell's, at the search's settings. A site's share of the time includes its vibrations' free energy, and a rate from the lowest site counts only for that site's share. Only the sites and saddles that matter most were converged at 540 eV, and have their own hybrids and modes. The rest keep the search's energies, moved as those moved on average, though a hybrid can reorder them by a few tenths of an eV. A linear fit of ours, of the hybrids' energies to interatomic distances, then picked any further minima of charge +1 that a hybrid might put under the lowest, and up to three of those were converged too. One was passed over if it lay in another relaxed film, or if its own or a neighbour's undoing showed a gain in r²SCAN, or by that fit one of over half its depth in a hybrid. No value is the fit's. It also picked saddles to converge, where their assumed heights made a hybrid's way across seem too low or too high. A step's free energy is never taken as lower than that of either end. Where unconverged minima more than halved D in that way, the weightiest were converged too. A missed hop would make D too low, and a missed deeper site too high. A real film also has rarer and deeper sites than one cell, and other defects that trap, so fewer defects should move more slowly there. A formation energy has the Fermi level at the same method's conduction edge, with the atoms at rest, counts O from ½O₂ and H from ½H₂, and has Kumagai and Oba's correction for a charge's images, as the mean over the cell's converged structures at that charge. The level is the Fermi level at which the lowest forms that were found at the two charges tie, wherever they lie in the cell. It's counted from that edge, so one in the gap is negative. D at the edge is for the Fermi level at the conduction edge, if the proton freely becomes the cell's lowest hydride or, where that was searched, its lowest hydroxyl beside two trapped electrons, which are assumed not to move. It counts H's own three modes in each. A hydride can in fact hop, which may raise it by several decades where the (+1/−1) level is in the gap, while a lower form at −1 would lower it. In, Ga and Zn count as bonded to O within 2.65, 2.35 and 2.5 Å, and to H within 2.45, 2.2 and 2.25. A bond to O is broken or made if it passes that by 0.15 Å on both sides.", "film's_making": "The film is modelled by 6 cubic, periodic and stoichiometric cells of 150 atoms, with no surface and no hydrogen of their own. A learned potential cooled each from a melt, at 30 K/ps from 1,900 to 700 K, at no pressure. Most compositions were cooled more slowly, but those like this one then tend to crystallise. 2 more of this film's cells were dropped for beginning to crystallise. r²SCAN relaxed the cells to zero pressure, though a cube keeps a shear stress of about 1 GPa, and aged them: it put a vacancy (neutral, and +2) or a proton at each O, or a hydride beside each metal atom, relaxed, undid that and relaxed again, and kept any form that was over 0.04 eV lower with no O–O or metal–metal bond. A wider search can still find lower ones. A sputtered or ALD film isn't made so, and its structure may differ.", "known_errors": "In six cells of different compositions, r²SCAN's search went on with more starts at every O and about 70% more hops, but within its limits on which minima it pairs. That moved the barrier by at most 0.04 eV (3%), and D at 300 °C by at most 0.4 of a decade. An anneal by a learned potential, of 32 ps at up to 900 K, then led to a deeper site in two, by 0.12 and 0.18 eV (9 and 15% of the barrier, and about a decade in D), or in all six, by up to 0.5, if changes that span the cell count. In 14 cells the lowest site and the two weightiest saddles were converged again in a cell eight times as large, in r²SCAN at the lower cutoff and with no new search. The heights of 27 saddles moved by 0.12 eV (root mean square; 9% of the mean barrier), and by up to 0.3, while 1 didn't converge. None of those cells was of lowered density. Some of a site's depth in a hybrid may be a gain of the film's that r²SCAN lacks. The remaining tests were of single hops in such films. At the full cutoff and with opposite finite differences, 12 hops' r²SCAN prefactors moved by 0.08 of a decade (root mean square; 20%), but the harmonic approximation itself wasn't tested. At the same structures, 31 r²SCAN barriers differed in VASP by 0.05 eV (root mean square; 6%). Against the RPA at the same structures, 36 barriers of defects with H were on average 12% lower in r²SCAN, and 7 to 8% in HSE06 and DD-PBE0, while HISS's scattered by 12%. For 24 of bare vacancies, the root mean square difference was 5% in HSE06 and DD-PBE0, 10% in r²SCAN and 14% in HISS.", "lab_check": "For H⁺ in crystalline In₂O₃, HSE06's diffusivity at 450 °C was 6 times the measured one, within our bar of 30 times, but its activation energy was 44% (0.21 eV) too high, which misses our bar of 25%. In amorphous InGaZnO₄, HSE06's diffusivity (a geometric mean of eight cells) was off from four measured ones by a factor of 12 (from the logarithms' root mean square), within the bar of 30, being about 12 times too low at 100 °C and 19 times too high at 400. Its activation energy was 54% (0.44 eV) over the slope through those four, which misses the bar of 25%, and the other methods' were 46 to 68% over. The search was widened after the first comparison, in which HSE06 had a factor of 14 and 61%. The four are from one study, by way of a later paper's figure, of films rich in H whose ratio we took to be 1:1:1, and don't lie on one line: deuterium's slope up to 200 °C is 0.89 eV, and H's from 300 °C is 1.29. In crystalline ZnO, where we set no bar as measured slopes disagree, HSE06's diffusivity at 300 °C was about 85 times two measured ones, which traps may lower. Models of films' anneals and transistors' drift that were built on like calculations have missed their tests against measurements.", "cell": {"name": "cell 2", "atoms": "In12 Zn60 O78", "side_Å": 12.24, "film's_density_g/cm³": 5.92, "defects_per_cm³": "5e+20"}, "search": "360 relaxations and 365 tried hops (5 of them in the last stage) gave 299 minima and 283 saddles that were kept. Of those, 6 sites and 13 tops were converged at 540 eV and kept, which in r²SCAN at 300 °C have 99% of the defect's time and 85% of the resistance. The main ones are given.", "lowest_sites": [{"site": "O 105 (Zn4)", "hydrogen": [{"nearest_O_Å": 0.984, "next_O_Å": 1.72, "between_those_O_Å": 2.68, "nearest_O's_metals": "Zn at 2.01 Å (5 O), Zn at 2.03 Å (4 O), Zn at 2.19 Å (4 O)", "Bader_charge_e": 0.6}], "film's_change": {"furthest_move": "Zn by 0.28 Å", "bonds_broken": "1 Zn–O"}, "over_the_lowest_eV": {"r²SCAN": 0.0, "HSE06": 0.0, "DD-PBE0": 0.0, "HISS": 0.0, "HSE06, relaxed": 0.0}, "share_of_the_defect's_time_in_r²SCAN": {"100 °C": "95%", "400 °C": "61%"}}, {"site": "O 99 (Zn4)", "hydrogen": [{"nearest_O_Å": 0.968, "next_O_Å": 2.46, "between_those_O_Å": 3.04, "nearest_O's_metals": "Zn at 2.00 Å (4 O), Zn at 2.05 Å (4 O), Zn at 2.34 Å (5 O)", "Bader_charge_e": 0.56}], "film's_change": {"furthest_move": "Zn by 1.24 Å", "move_over_0.5_Å": "1 Zn", "bonds_broken": "1 Zn–O", "bonds_made": "1 Zn–O"}, "over_the_lowest_eV": {"r²SCAN": 0.16, "HSE06": 0.18, "DD-PBE0": 0.18, "HISS": 0.19}, "share_of_the_defect's_time_in_r²SCAN": {"100 °C": "5%", "400 °C": "32%"}, "notes": ["Converging it again in HSE06 moved an atom by 0.9 Å, to another structure, so that has no value."]}], "lowest_way_across_in_r²SCAN": {"steps": 26, "sites": "O 82 (Zn4), O 93 (Zn4), O 99 (Zn4), O 141 (InZn3), O 140 (Zn4), O 144 (Zn5), O 118 (InZn3), O 81 (Zn4), O 85 (Zn4), O 82 (Zn4)"}, "limiting_steps": [{"step": "the proton turns on its O", "top": "a saddle", "sites": ["Zn4"], "H_moves_Å": 2.05, "film's_change": {"furthest_move": "O by 0.59 Å", "move_over_0.5_Å": "1 O", "bonds_made": "1 Zn–O"}, "hydrogen": [{"nearest_O_Å": 0.977, "next_O_Å": 2.26, "between_those_O_Å": 3.11, "nearest_O's_metals": "Zn at 1.97 Å (4 O), Zn at 2.00 Å (4 O), Zn at 2.26 Å (5 O)", "Bader_charge_e": 0.58}], "atoms_within_3.5_Å_of_the_moving_H_xyz": "H 0.00 0.00 0.00; O 0.43 -0.01 0.88; Zn 1.48 1.60 0.33; Zn 0.19 -1.95 1.11; O 0.37 0.18 -2.23; O -2.09 1.08 -0.49; Zn -0.66 1.72 -1.61; Zn -2.27 -0.07 1.07; O 0.46 -2.75 -0.72; O 0.45 2.92 -0.59; O -1.65 -1.82 1.79; Zn 2.31 0.10 -1.98; In -0.23 -1.84 -2.55; O 2.93 -1.06 -0.52; Zn 1.44 0.32 2.87; O -1.85 1.08 2.66", "imaginary_wavenumber_cm⁻¹": 356, "over_the_lowest_site_eV": {"r²SCAN": 1.24, "HSE06": 1.3, "DD-PBE0": 1.3, "HISS": 1.35, "HSE06, relaxed": 1.3}, "prefactor_from_r²SCAN's_lowest_site_THz": {"100 °C": 130.0, "200 °C": 120.0, "300 °C": 110.0, "400 °C": 110.0}, "share_of_the_network's_resistance_in_r²SCAN": {"100 °C": "61%", "400 °C": "34%"}, "sets_the_barrier_in": ["HSE06", "DD-PBE0", "HSE06, relaxed"]}, {"step": "the proton moves to another O, with its O–H bond whole at the top", "top": "a saddle", "sites": ["Zn4", "InZn3"], "H_moves_Å": 1.78, "film's_change": {"furthest_move": "O by 0.62 Å", "move_over_0.5_Å": "2 O", "bonds_broken": "1 Zn–O"}, "hydrogen": [{"nearest_O_Å": 0.992, "next_O_Å": 1.94, "between_those_O_Å": 2.88, "nearest_O's_metals": "Zn at 1.98 Å (4 O), Zn at 2.06 Å (4 O), Zn at 2.18 Å (5 O)", "Bader_charge_e": 0.6}], "atoms_within_3.5_Å_of_the_moving_H_xyz": "H 0.00 0.00 0.00; O -0.15 0.18 0.96; O -0.17 0.31 -1.91; Zn 0.84 1.93 0.50; Zn -0.44 -1.76 1.25; O 2.34 -0.86 -0.37; Zn 1.77 0.32 -1.84; O -0.13 -2.56 -0.59; Zn -1.23 1.85 -1.49; Zn -2.76 0.14 1.12; In -0.81 -1.63 -2.41; Zn 0.85 0.47 2.88; O -2.71 1.33 -0.39; O 2.30 1.96 -0.82; O -0.18 3.16 -0.51; O -2.27 -1.61 1.92; O 2.05 1.97 1.93", "imaginary_wavenumber_cm⁻¹": 137, "over_the_lowest_site_eV": {"r²SCAN": 1.17, "HSE06": 1.22, "DD-PBE0": 1.23, "HISS": 1.28, "HSE06, relaxed": 1.22}, "prefactor_from_r²SCAN's_lowest_site_THz": {"100 °C": 79.0, "200 °C": 73.0, "300 °C": 71.0, "400 °C": 69.0}, "share_of_the_network's_resistance_in_r²SCAN": {"100 °C": "26%", "400 °C": "29%"}}, {"step": "the proton moves to another O", "top": "a saddle", "sites": ["In2Zn", "Zn5"], "H_moves_Å": 2.05, "film's_change": {"furthest_move": "Zn by 0.72 Å", "move_over_0.5_Å": "1 Zn", "bonds_broken": "1 Zn–O", "bonds_made": "1 Zn–O"}, "hydrogen": [{"nearest_O_Å": 1.101, "next_O_Å": 1.34, "between_those_O_Å": 2.42, "nearest_O's_metals": "Zn at 2.02 Å (5 O), Zn at 2.02 Å (4 O), Zn at 2.06 Å (4 O), Zn at 2.31 Å (5 O)", "Bader_charge_e": 0.6}], "atoms_within_3.5_Å_of_the_moving_H_xyz": "H 0.00 0.00 0.00; O -0.16 1.02 -0.39; O 0.09 -1.32 0.19; Zn -0.74 -0.35 -1.75; Zn -1.59 1.08 1.08; Zn 2.03 0.56 -0.99; In 1.18 -0.94 1.91; O 2.27 0.68 1.05; O -0.11 1.39 2.29; O 0.87 0.04 -2.79; Zn 1.25 2.45 1.36; Zn -0.66 2.91 -0.89; O -2.64 -0.23 -1.75; O -2.58 -0.34 1.83; In -0.30 -3.27 -0.64; O -2.38 2.50 0.07; O 1.92 2.49 -1.52", "imaginary_wavenumber_cm⁻¹": 280, "over_the_lowest_site_eV": {"r²SCAN": 1.3, "HSE06": 1.34, "DD-PBE0": 1.35, "HISS": 1.43, "HSE06, relaxed": 1.34}, "prefactor_from_r²SCAN's_lowest_site_THz": {"100 °C": 690.0, "200 °C": 350.0, "300 °C": 230.0, "400 °C": 170.0}, "share_of_the_network's_resistance_in_r²SCAN": {"100 °C": "3%", "400 °C": "6%"}}, {"step": "the proton moves to another O", "top": "a saddle", "sites": ["Zn4", "Zn4"], "H_moves_Å": 2.04, "film's_change": {"furthest_move": "O by 0.48 Å"}, "hydrogen": [{"nearest_O_Å": 1.168, "next_O_Å": 1.33, "between_those_O_Å": 2.49, "nearest_O's_metals": "Zn at 1.98 Å (4 O), Zn at 2.13 Å (4 O), Zn at 2.16 Å (4 O), Zn at 2.19 Å (4 O)", "Bader_charge_e": 0.61}], "atoms_within_3.5_Å_of_the_moving_H_xyz": "H 0.00 0.00 0.00; O -0.40 -0.87 0.67; O 0.64 0.90 -0.75; Zn 1.32 -1.72 0.20; Zn 0.09 0.12 2.49; Zn -0.74 2.26 -0.75; Zn 0.82 -0.18 -2.37; Zn -2.38 -0.04 0.90; O 1.44 1.34 1.84; O -2.41 1.24 -0.47; O 1.21 -2.04 -1.71; Zn 2.09 2.07 -0.12; O -1.25 -0.47 -2.91; Zn -1.75 -2.59 0.71; O -1.79 0.47 2.63; O 3.18 -1.28 0.69", "imaginary_wavenumber_cm⁻¹": 839, "over_the_lowest_site_eV": {"r²SCAN": 1.25, "HSE06": 1.27, "DD-PBE0": 1.28, "HISS": 1.39, "HSE06, relaxed": 1.27}, "prefactor_from_r²SCAN's_lowest_site_THz": {"100 °C": 260.0, "200 °C": 120.0, "300 °C": 76.0, "400 °C": 55.0}, "share_of_the_network's_resistance_in_r²SCAN": {"100 °C": "0%", "400 °C": "0%"}, "sets_the_barrier_in": ["r²SCAN", "HISS"]}], "long-range_barrier_eV": {"r²SCAN": 1.25, "HSE06": 1.3, "DD-PBE0": 1.3, "HISS": 1.39, "HSE06, relaxed": 1.3}, "its_range_across_methods": {"eV": 0.14, "percent_of_their_mean": 11}, "that_barrier_plus_the_lowest_site's_formation_energy_eV": {"r²SCAN": -0.18, "HSE06": 0.01, "DD-PBE0": 0.32, "HISS": 0.33, "HSE06, relaxed": 0.02}, "level_(+1/−1)_between_the_lowest_forms,_with_H⁻_alone_at_−1,_from_the_conduction_edge_eV": {"r²SCAN": 1.38, "HSE06": 1.24, "DD-PBE0": 0.92, "HISS": 0.89, "HSE06, relaxed": 1.22}, "that_level_with_the_lower_of_H⁻_and_a_hydroxyl_beside_two_trapped_electrons_eV": {"r²SCAN": 1.37, "HSE06": 1.21, "DD-PBE0": 0.9, "HISS": 0.89, "HSE06, relaxed": 1.18}, "methods_agree_on_that_one's_sign": true, "note_on_it": "In r²SCAN it rests on a shallow trap, whose electrons the band may take in a larger cell.", "diffusivity": {"100 °C": {"log10_of_D_in_cm²/s": {"r²SCAN": -17.2, "HSE06": -17.9, "DD-PBE0": -18.0, "HISS": -18.8, "HSE06, relaxed": -17.9}, "range_in_decades": 1.6, "log10_of_D_at_the_edge": "the same", "proton's_over_deuteron's_in_r²SCAN": 1.4}, "200 °C": {"log10_of_D_in_cm²/s": {"r²SCAN": -13.8, "HSE06": -14.3, "DD-PBE0": -14.4, "HISS": -15.0, "HSE06, relaxed": -14.3}, "range_in_decades": 1.2, "log10_of_D_at_the_edge": "the same", "proton's_over_deuteron's_in_r²SCAN": 1.3}, "300 °C": {"log10_of_D_in_cm²/s": {"r²SCAN": -11.6, "HSE06": -12.0, "DD-PBE0": -12.1, "HISS": -12.6, "HSE06, relaxed": -12.0}, "range_in_decades": 1.0, "log10_of_D_at_the_edge": "the same", "proton's_over_deuteron's_in_r²SCAN": 1.3}, "400 °C": {"log10_of_D_in_cm²/s": {"r²SCAN": -10.1, "HSE06": -10.4, "DD-PBE0": -10.4, "HISS": -10.9, "HSE06, relaxed": -10.4}, "range_in_decades": 0.8, "log10_of_D_at_the_edge": "the same", "proton's_over_deuteron's_in_r²SCAN": 1.3}}, "Arrhenius_fit_of_D": {"activation_energy_eV": {"r²SCAN": 1.18, "HSE06": 1.25, "DD-PBE0": 1.25, "HISS": 1.31, "HSE06, relaxed": 1.25}, "log10_of_D0_in_cm²/s": {"r²SCAN": -1.2, "HSE06": -1.0, "DD-PBE0": -1.0, "HISS": -1.1, "HSE06, relaxed": -1.0}}, "notes": ["The defect was undone at 43 minima of charge +1, and the film gained under 0.05 eV at each.", "At 1 of these sites and saddles the modes failed, or didn't suit a minimum or a saddle, so the others' stand in.", "At 1 of the converged sites and tops the run in relaxed HSE06 failed or moved away, so the HSE06 single point stands in, plus the others' mean change on relaxing."], "run_times": ["rough r²SCAN relaxations of a search, in our DFT code, 47 runs (150 atoms): 39 to 329 s each on 4 vCPUs (AMD EPYC, Intel Xeon).", "rough r²SCAN searches for saddles, from guesses or nudged elastic bands, with their descents, in our DFT code, 150 runs (151 atoms): 172 to 2,727 s each on 4 vCPUs (AMD EPYC, Intel Xeon).", "rough r²SCAN searches for saddles, from guesses or nudged elastic bands, with their descents, in our DFT code, 5 runs (151 atoms): 165 to 441 s each on 8 vCPUs (AMD EPYC, Intel Xeon).", "rough r²SCAN relaxations of a search, in our DFT code, 2 runs (150 atoms): 56 to 94 s each on 8 vCPUs (Intel Xeon).", "r²SCAN relaxation and single point, in our DFT code, 6 runs (151 atoms): 266 to 306 s each on 8 vCPUs (AMD EPYC, Intel Xeon).", "single points in HSE06, DD-PBE0, HISS, with the search for lower states, in our DFT code, 19 runs (151 atoms): 35 to 58 s each on one H100.", "HSE06 relaxation and single point, in our DFT code, 6 runs (151 atoms): 19 to 22 s each on one H100.", "the whole cell's rough r²SCAN force constants, by finite differences, in our DFT code, 17 runs (151 atoms): 104 to 158 s each on one H100.", "the whole cell's rough r²SCAN force constants, by finite differences, in our DFT code, 2 runs (151 atoms): 5,059 to 7,525 s each on 4 vCPUs (AMD EPYC).", "r²SCAN saddle search and single point, in our DFT code, 13 runs (151 atoms): 190 to 389 s each on 8 vCPUs (AMD EPYC, Intel Xeon).", "HSE06 saddle search and single point, in our DFT code, 13 runs (151 atoms): 22 to 37 s each on one H100.", "the molecule H₂ in each method, in our DFT code (2 atoms): 64 s on one H200."]}